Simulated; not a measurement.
{"formula": "CaEu2SbO6", "space_group": "P2_1/c", "property": "Mössbauer parameters", "of": {"nucleus": "121Sb"}, "method": {"name": "r²SCAN", "program": "dft", "known_error": "In our tests its isomer shifts missed 16 measured ones by 0.5 mm/s on average, and its quadrupole couplings missed 83 measured ones of various elements, three of them Sb's, by 10% in the median."}, "notes": ["The parameters are for atoms at rest. Velocities are for the γ ray of 37.13 keV. The coupling is eQVzz, for the ground level's tabulated quadrupole moment Q of −543 mb (Stone, IAEA, INDC(NDS)-0833, 2021).", "The hyperfine field rests on the calculated magnetic order, leaves out its orbital and dipolar parts, and isn't given as a value. At Sb in Pd₂MnSb it was 15% too large (Phys. Rev. C 13, OSTI 7362589).", "The isomer shift is against InSb, from the density at the nucleus by a straight line that is fitted to the measured shifts of 16 sites. In our tests that line put InSb itself at +0.47 mm/s, and not at zero. How well it ranks similar crystals hasn't been tested.", "Spin–orbit coupling is left out, which can move the gradients at and beside Eu and Sb. In our tests it moved some heavy elements' by next to nothing, and Bi's in Bi₂Se₃ by over half.", "The gradients are those of the magnetic state, whose order, uneven filling of the orbitals or slight distortion can give a site a gradient or an asymmetry that the structure's symmetry forbids.", "The remaining notes are on the crystal's structure and ground state.", "r²SCAN can make the volume of a compound of divalent Eu 5% too small. It also binds trivalent Eu too weakly, by about 0.6 eV for each Eu atom beyond its usual error, in our test against measurement.", "r²SCAN can choose the wrong magnetic order in a metal."], "caution": "The crystal's structure or ground state is in some doubt; see the notes after the results.", "structure": {"cell": {"a": 5.675, "b": 5.908, "c": 9.959, "beta": 124.93}, "sites": [["Ca", "2a", 0, 0, 0], ["Eu", "4e", 0.2615, 0.0537, 0.7475], ["Sb", "2d", 0.5, 0, 0.5], ["O", "4e", 0.1601, 0.0469, 0.2699], ["O", "4e", 0.2655, 0.6806, 0.0509], ["O", "4e", 0.3888, 0.2191, 0.0637]], "relaxed_in": "r²SCAN", "starting_structure": "a guess, made by putting other elements into another crystal's structure, and relaxing or resizing it with learned potentials"}, "values": {"sites": {"Sb": {"isomer_shift_mm_per_s": 8.17, "quadrupole_coupling_mm_per_s": 0.93, "Vzz_1e21_V_per_m2": -2.12, "asymmetry": 0.69, "Vzz_axis": "at 14° to its shortest bond (to O)", "contact_hyperfine_field_T": null}}}, "ground_state": {"method": "r²SCAN", "program": "dft", "energy_above_hull_meV_per_atom": 0, "magnetic_order": "antiferromagnetic", "kind_of_order_is_decided_in_this_method": false}, "notes_on_the_results": {"notes": ["At Sb the calculation gives a contact hyperfine field of zero.", "By Löwdin's projections, Sb's valence shell holds 0.95 s and 1.79 p electrons, of which the p orbital along the axis of Vzz holds 0.60 electrons, and the two across it 0.60 each on average. These counts move charge from anions to cations, so they compare only between sites with like neighbours, and to about 0.03 electron. In our tests an imbalance of under 0.2 electron followed the gradient poorly. In a few test crystals an s electron was worth about −19 mm/s of shift, and a p electron +1.", "The remaining notes are on the crystal's structure and ground state.", "Its Eu has a moment of about 6 μB, which marks it as trivalent, or nearly so. The real trivalent ion has no moment in its ground state, since its orbital moment, which is left out here, cancels its spin. r²SCAN also puts its one empty majority-spin 4f level at or just above the Fermi level, which closes any real gap or makes it far too narrow.", "The magnetic order is undecided, since the lowest states are too close to rank with confidence.", "r²SCAN puts europium's filled 4f states too high, which often closes a gap. In that functional the crystal's electrons nearly fill whole bands, so the real one may well be a semiconductor."]}, "run_times": {"this_property": ["r²SCAN single point with electric field gradients, 2 runs (20 atoms, spin-polarised): 3.2 min (336 k-points) and 4.7 min (672 k-points) on 16 vCPUs (AMD EPYC).", "r²SCAN single point (20 atoms, 336 k-points, spin-polarised): 11 min on 16 vCPUs (Intel Xeon).", "Together these used 5.0 vCPU-hours."]}}